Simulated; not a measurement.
{"formula": "Zr2Fe3Rh", "space_group": "P6_3/mmc", "property": "Bader charges", "method": {"name": "r²SCAN, with Bader's analysis of the density", "program": "our DFT code", "known_error": "In our tests on over 100 crystals, our DFT code's and VASP's mean charges of an element differed by 0.01 e in the median, and by about 0.3 e at most, in perchlorates, where our DFT code's match a calculation with all the electrons."}, "notes": ["A Bader charge is not an oxidation state: in a salt it's usually smaller, and in an alloy it also counts how the atoms share the space.", "Our own script averages the atoms' charges, and gives any maximum of the density on a bond between two like atoms of a non-metal or metalloid to those atoms.", "Electrons between the atoms, as in an electride, count as an atom's unless the density has a maximum there.", "The remaining notes are on the crystal's structure and ground state.", "r²SCAN puts the magnetic metals Cr, Fe and Co too low in energy beside many of their compounds, so one that has been made can seem unstable, most of all where that element is among its competing phases.", "r²SCAN can give a metal moments that are too large, or that the real one lacks, and can choose the wrong order."], "values": {"mean_charges_e": {"Zr": 1.38, "Fe": -0.42, "Rh": -1.5}, "mean_basin_volumes_Å3": {"Zr": 14.3, "Fe": 14.3, "Rh": 19.8}}, "structure": {"cell": {"a": 4.996, "c": 8.451}, "sites": [["Zr", "4f", "1/3", "2/3", 0.064], ["Fe", "6h", 0.8278, 0.6556, 0.25], ["Rh", "2a", 0, 0, 0]], "relaxed_in": "r²SCAN", "starting_structure": "a calculated one from the Alexandria database"}, "ground_state": {"method": "r²SCAN", "program": "our DFT code", "energy_above_hull_meV_per_atom": 71, "magnetic_order": "antiferromagnetic"}, "run_times": {"this_property": ["Our DFT code, r²SCAN single point with Bader charges (12 atoms, 600 k-points, spin-polarised): 45 s on 16 vCPUs (AMD EPYC)."]}}